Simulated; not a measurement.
{"formula": "Rb2InTiI6", "space_group": "P-1", "property": "effective masses", "method": {"name": "r²SCAN+U+rVV10 without spin–orbit coupling or phonons, as the bare bands' conductivity masses, averaged over each edge's carriers at 300 K", "program": "The DFT code and BoltzTraP2 26.3.1", "known_error": "We have no test on magnets, whose masses depend strongly on the functional and the U."}, "notes": ["A carrier's mass is the harmonic mean over directions.", "The distance to the next band is the least at one k-point, among the states within 0.1 eV of the edge.", "Spin–orbit coupling on its heavy atoms can change the masses markedly.", "The moments are held in their order, which a real crystal may have lost at 300 K. Another order, even of nearly the same energy, can halve or double a heavy mass.", "These masses can depend strongly on the U, and with the same U two codes differed by a quarter in one of our tests. Real carriers in such a crystal may hop as small polarons, which are left out.", "The remaining notes are on the crystal's structure and ground state.", "In our tests on five chlorides and bromides, the gap in r²SCAN with a U was up to 1.5 eV too narrow.", "r²SCAN+U+rVV10 can choose the wrong magnetic order, or give one to a crystal that really has none.", "A U can give moments to a compound with one d electron that really has none, as it does the metal SrVO₃, and VO₂, whose ions really pair.", "With a U, an order of the d orbitals can distort a crystal far more than it really does."], "structure": {"cell": {"a": 7.994, "b": 8.255, "c": 8.532, "alpha": 62.31, "beta": 62.85, "gamma": 63.31}, "sites": [["Rb", "2i", 0.2562, 0.2265, 0.2668], ["In", "1a", 0, 0, 0], ["Ti", "1h", 0.5, 0.5, 0.5], ["I", "2i", 0.1798, 0.3531, 0.6746], ["I", "2i", 0.2727, 0.7856, 0.6807], ["I", "2i", 0.3584, 0.7556, 0.1902]], "relaxed_in": "r²SCAN+U+rVV10 (U = 1.4 eV on Ti)", "starting_structure": "a calculated one from the Alexandria database"}, "values": {"electron_mass_mₑ": 3.0, "electron_masses_by_direction_mₑ": {"at 5° from a": 1.1, "at 21° from the normal to the ac plane": 15, "at 2° from the normal to the ab plane": 27}, "electron_density_of_states_mass_mₑ": 4.8, "effective_density_of_conduction_states_at_300_K_per_cm3": 2.6e+20, "distance_to_the_next_conduction_band_of_its_spin_eV": 0.12, "hole_mass_mₑ": 0.72, "hole_masses_by_direction_mₑ": {"at 21° from a": 0.36, "at 2° from [1−1−1]": 0.93, "at 21° from [11−1]": 2.9}, "hole_density_of_states_mass_mₑ": 1.4, "effective_density_of_valence_states_at_300_K_per_cm3": 4.1e+19, "distance_to_the_next_valence_band_of_its_spin_eV": 0.1}, "ground_state": {"method": "r²SCAN+U+rVV10", "program": "dft", "energy_above_hull_meV_per_atom": 43, "magnetic_order": "antiferromagnetic"}, "notes_on_the_results": {"notes": ["The magnetic cell is twice as large as the crystal's primitive cell. That folds the bands, so the next band can be the same one, brought from another wavevector.", "The remaining notes are on the crystal's structure and ground state.", "The crystal's relaxation began in space group R-3 with 10 atoms in the primitive cell, and didn't keep that symmetry."]}, "run_times": {"this_property": ["r²SCAN+U+rVV10 single point with band energies, 6 runs (20 atoms, 60 k-points, spin-polarised): from 56 s (bands at 7 k-points) to 7.1 min (bands at 320 k-points) on 16 vCPUs (Intel Xeon), summing to 26 min.", "BoltzTraP2, band interpolation and Boltzmann transport (20 atoms, 8 bands, 563 irreducible k-points): 24 s on 4 vCPUs (Intel Xeon).", "Together these used 6.9 vCPU-hours."]}}